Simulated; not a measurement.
{"formula": "GaAlBi2", "space_group": "I-42d", "property": "band gap", "method": {"name": "HSE06, without phonons or spin–orbit coupling, but for the values that name the coupling", "program": "dft", "known_error": "In our tests HSE06 closed several narrow gaps, of up to 0.3 eV, and an optical one of 0.75 eV. A zero can also be false where the real crystal has a lower symmetry."}, "caution": "The crystal's structure or ground state is in some doubt; see the notes after the results.", "structure": {"cell": {"a": 6.332, "c": 12.664}, "sites": [["Ga", "4a", 0, 0, 0], ["Al", "4b", 0, 0, 0.5], ["Bi", "8d", 0.2483, 0.25, 0.125]], "relaxed_in": "r²SCAN+rVV10", "starting_structure": "a calculated one from the Alexandria database"}, "values": {"band_gap_eV": 0.0, "band_gap_with_spin_orbit_eV": 0.0}, "ground_state": {"method": "r²SCAN+rVV10", "program": "dft", "energy_above_hull_meV_per_atom": 19, "band_gap_eV": 0.0, "band_gap_with_spin_orbit_eV": 0.0, "magnetic_order": "none"}, "notes_on_the_results": {"notes": ["The bands touch, cross or nearly do, so any gap is under 0.05 eV.", "The band edges aren't followed once the gap has closed, so how far the bands overlap or have crossed is unknown.", "When HSE06 is made self-consistent with spin–orbit coupling, any gap is still under 0.05 eV.", "The remaining notes are on the crystal's structure and ground state.", "The ground state's bands, in r²SCAN+rVV10, touch or overlap only slightly, and that functional can close a real gap.", "Spin–orbit coupling takes the ground state's density of states at the Fermi level from 0.00 to 0.03 per eV per atom."]}, "run_times": {"this_property": ["HSE06 single point with band energies (8 atoms, 75 k-points, bands at 3 k-points): 82 s on 16 vCPUs (Intel Xeon).", "HSE06+SOC single point with band energies (8 atoms, 75 k-points, bands at 1 k-point): 3.5 min on 32 vCPUs (AMD EPYC).", "Together these used 2.2 vCPU-hours."]}}